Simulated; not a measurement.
{"formula": "Rb2WBr4F2", "space_group": "C2/m", "property": "refractive index and optical absorption", "method": {"name": "r²SCAN+U+rVV10 by independent particles, moved to HSE06's gap, without excitons, local fields, phonons or spin–orbit coupling", "program": "dft", "known_error": "We have no test on magnets, and in our tests on 54 other crystals with direct gaps over 1.2 eV, it missed the refractive index measured below the gap by 3% on average."}, "notes": ["In a magnet one shift for all transitions is crude, and those within an ion's own shell, which colour many such crystals, are missing. If p, d or f levels of W form a band edge, spin–orbit coupling mixes them, which can brighten a weak or forbidden transition, though not one that parity forbids, and can shrink the spread between polarisations.", "Spin–orbit coupling, which is left out, may change the gap and this spectrum.", "The onsets share the error of HSE06's gap. In our one test on a magnet of a 4d or 5d metal HSE06's gap was about 2 eV wider than the measured one, and in 44 magnetic insulators of 3d metals it missed by 0.7 eV on average.", "The remaining notes are on the crystal's structure and ground state.", "The magnetic orders were compared without spin–orbit coupling, which is strong on W, and can change which is lowest.", "r²SCAN+U+rVV10 can choose the wrong magnetic order, or give one to a crystal that really has none."], "caution": "Some of these results are doubtful; see the notes after them.", "values": {"refractive_index_at_long_wavelengths": 1.88, "electronic_permittivity": 3.54, "refractive_index_at_589_nm": 1.95, "refractive_index_at_589_nm_by_polarisation": {"at 50° from a": 1.78, "at 37° from c": 2.0, "at 8° from b": 2.06}, "birefringence_at_long_wavelengths": 0.213, "birefringence_at_589_nm": 0.274, "abbe_number": null, "onset_of_direct_absorption_at_1_per_μm_eV": 2.68, "onset_above_band_gap_eV": 1.0, "onset_of_direct_absorption_at_10_per_μm_eV": 3.56, "direct_absorption_at_589_nm_per_μm": 0, "efficiency_of_an_ideal_solar_cell_0.5_μm_thick_by_direct_absorption_percent": 7.5}, "structure": {"cell": {"a": 11.61, "b": 7.417, "c": 5.847, "beta": 102.91}, "sites": [["Rb", "4i", 0.3296, 0, 0.6693], ["W", "2a", 0, 0, 0], ["Br", "8j", 0.0982, 0.2474, 0.8023], ["F", "4i", 0.1364, 0, 0.2624]], "relaxed_in": "r²SCAN+U+rVV10 (U = 3 eV on W)", "starting_structure": "a calculated one from the Alexandria database"}, "ground_state": {"method": "r²SCAN+U+rVV10", "program": "dft", "energy_above_hull_meV_per_atom": 22, "magnetic_order": "antiferromagnetic"}, "notes_on_the_results": {"notes": ["Every transition is moved down by 0.17 eV, which makes the least direct gap 1.77 eV, as in HSE06. The band gap in HSE06 is 1.68 eV, and without phonons nothing is absorbed between the two.", "The transition across r²SCAN+U+rVV10's least direct gap is forbidden or nearly so: its Kane energy 2|p|²/m is under 0.01 eV. The first transition at that point whose mean Kane energy is 1 eV or more lies 2.99 eV higher.", "Direct absorption that is under 1 per μm, but can still matter in a thick piece, begins at the least direct gap of 1.77 eV.", "Some polarisation reaches 1 per μm at 1.80 eV, but from 1.92 to 2.61 eV none does, and only at 3.06 eV do they all. The first polarisation lies at 40° from a and the last at 50° from a, 59° apart. In between, the strongest absorption falls back to 0.00 per μm, at 2.09 eV.", "Up to 9 eV, the mean ε₂, smoothed by 0.1 eV, has 6 peaks, of which the lowest in energy and the most prominent are 0.65 at 3.6 eV, 3.2 at 6.1 eV, 3.0 at 6.6 eV and 4.0 at 8.1 eV.", "The mean index rises by 0.1029 from 656 to 486 nm, for an Abbe number of 9.2, which doesn't count, since the crystal absorbs at or near those wavelengths.", "Sunlight (AM1.5G) offers 22.9 mA/cm² above the band gap of 1.68 eV, of which a film 500 nm thick on a mirror, with no reflection at its front, absorbs 6.0 by direct transitions. With only the radiative loss of a perfect absorber with that gap, a film's efficiency would be 7.5%.", "A weaker band lies below the main absorption, and the onset at 1 per μm may be either's.", "The remaining notes are on the crystal's structure and ground state.", "The gap in r²SCAN+U+rVV10 may be too narrow, but a U on Mo or W can also open a gap in a crystal that is really a metal."]}, "run_times": {"this_property": ["HSE06 single point with band energies, 2 runs (18 atoms, 18 k-points, bands at 6 k-points, spin-polarised): 37 s to 1.7 min each on 16 vCPUs.", "PBEsol+U single point, 2 runs (18 atoms, 8 k-points, spin-polarised): 10 to 13 s each on 4 vCPUs (Intel Xeon).", "PBEsol+U search for the lowest filling of the orbitals (18 atoms, 8 k-points, spin-polarised, light settings): 3.6 min on 4 vCPUs (Intel Xeon).", "r²SCAN+U+rVV10 single point with independent-particle optics (18 atoms, 90 k-points, 45-point k-mesh for the optics, 172 bands, k·p interpolation between the k-points, spin-polarised): 1.8 min on 16 vCPUs (Intel Xeon).", "r²SCAN+U+rVV10 single point with independent-particle optics (18 atoms, 90 k-points, 1 k-point for the optics, 43 empty bands, spin-polarised): 87 s on 16 vCPUs (Intel Xeon).", "Together these used 1.7 vCPU-hours."]}}